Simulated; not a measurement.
{"formula": "Co(SO4)2", "space_group": "P1", "property": "magnetic ordering temperature, exchange couplings and magnons", "method": {"name": "r²SCAN+U (U = 2.3 eV on Co) fit to collinear orders' energies, with a classical Monte Carlo", "program": "The DFT code and UppASD 6.0.2", "known_error": "On oxides and fluorides with a U it was mostly too low, and came within a quarter of the measured ordering temperature for 7 of 9 in our first test but only 1 of 11 in a second, where it gave 0.1 to 2 times the measured one, and it was far too high for a ferromagnetic iodide."}, "notes": ["These values belong to the calculated collinear order, which may well not be the real one, and another order would have others.", "The couplings are from the energies of collinear orders, with the relaxed crystal held. 63 runs were made, in cells of up to 66 atoms. The k-meshes have 24 to 48 points.", "The model leaves out anisotropy, which can hold a collinear order against a small gain.", "The Curie–Weiss temperature is much rougher than an ordering temperature, and can have the wrong sign where couplings compete.", "A coupling's neighbours are the number of such pairs that an atom of its first site has, on average.", "With the same couplings, quantum spins S would have mean-field and Curie–Weiss temperatures (S + 1)/S times as large as these classical ones.", "With a U the couplings and magnons may still be too strong. Classical spins order too low, which can hide that in the temperature.", "An element's sites are numbered as they come in the structure.", "The remaining notes are on the crystal's structure and ground state.", "In our tests on oxides, the gap in r²SCAN with a U missed measured ones by 0.5 eV on average, and was about as often too wide as too narrow.", "r²SCAN+U can choose the wrong magnetic order, or give one to a crystal that really has none.", "With a U, an order of the d orbitals can distort a crystal far more than it really does."], "caution": "Some of these results are doubtful; see the notes after them.", "structure": {"cell": {"a": 7.982, "b": 8.011, "c": 8.853, "alpha": 116.29, "beta": 91.6, "gamma": 117.8}, "sites": [["Co", "1a", 0, 0, 0], ["Co", "1a", 0.2103, 0.3986, 0.5931], ["Co", "1a", 0.6797, 0.3714, 0.0879], ["S", "1a", 0.0875, 0.4833, 0.2812], ["S", "1a", 0.3049, 0.1728, 0.786], ["S", "1a", 0.3869, 0.1786, 0.2839], ["S", "1a", 0.5907, 0.9001, 0.7949], ["S", "1a", 0.7979, 0.8998, 0.2808], ["S", "1a", 0.8982, 0.4886, 0.7999], ["O", "1a", 0.0874, 0.5407, 0.7602], ["O", "1a", 0.1119, 0.3033, 0.1462], ["O", "1a", 0.1522, 0.5187, 0.4553], ["O", "1a", 0.1865, 0.0009, 0.1571], ["O", "1a", 0.1883, 0.0408, 0.8604], ["O", "1a", 0.1909, 0.673, 0.2664], ["O", "1a", 0.2118, 0.2799, 0.754], ["O", "1a", 0.3226, 0.034, 0.6194], ["O", "1a", 0.3555, 0.3042, 0.4566], ["O", "1a", 0.4707, 0.6747, 0.761], ["O", "1a", 0.4907, 0.3423, 0.229], ["O", "1a", 0.5011, 0.0954, 0.3124], ["O", "1a", 0.5063, 0.3521, 0.9174], ["O", "1a", 0.5437, 0.9168, 0.6413], ["O", "1a", 0.5532, 0.0444, 0.9465], ["O", "1a", 0.5945, 0.8061, 0.3009], ["O", "1a", 0.7273, 0.2895, 0.6457], ["O", "1a", 0.7961, 0.9316, 0.1301], ["O", "1a", 0.803, 0.9739, 0.8313], ["O", "1a", 0.8208, 0.7133, 0.2462], ["O", "1a", 0.8673, 0.3917, 0.2412], ["O", "1a", 0.8721, 0.6741, 0.8494], ["O", "1a", 0.8854, 0.4295, 0.9372], ["O", "1a", 0.9455, 0.0999, 0.4414]], "relaxed_in": "r²SCAN+U (U = 2.3 eV on Co)", "starting_structure": "a calculated one from the Materials Project"}, "values": {"curie_temperature_K": null, "mean_field_temperature_K": null, "curie_weiss_temperature_K": -122, "model_keeps_the_order": false, "magnon_bandwidth_meV": null, "mean_spins_with_what_they_induce_μB": {"Co2": 3.0, "Co1": 3.0, "Co3": 3.0}, "chief_couplings": [{"pair": "Co2–Co1", "distance_Å": 4.5, "neighbours": 1, "spins": "opposed", "J_meV": -5.9}, {"pair": "Co2–Co1", "distance_Å": 5.56, "neighbours": 1, "spins": "opposed", "J_meV": -3.4}, {"pair": "Co2–Co1", "distance_Å": 5.61, "neighbours": 1, "spins": "opposed", "J_meV": -3.9}, {"pair": "Co1–Co3", "distance_Å": 4.6, "neighbours": 1, "spins": "opposed", "J_meV": -16.1}, {"pair": "Co1–Co3", "distance_Å": 4.64, "neighbours": 1, "spins": "opposed", "J_meV": -2.9}, {"pair": "Co1–Co3", "distance_Å": 4.91, "neighbours": 1, "spins": "opposed", "J_meV": -13.9}, {"pair": "Co1–Co3", "distance_Å": 6.92, "neighbours": 1, "spins": "opposed", "J_meV": -0.9}, {"pair": "Co2–Co3", "distance_Å": 5.91, "neighbours": 1, "spins": "parallel", "J_meV": -7.2}, {"pair": "Co2–Co3", "distance_Å": 5.96, "neighbours": 1, "spins": "parallel", "J_meV": -1.9}, {"pair": "Co2–Co3", "distance_Å": 6.18, "neighbours": 1, "spins": "parallel", "J_meV": -1.4}, {"pair": "Co1–Co1", "distance_Å": 8.01, "neighbours": 2, "spins": "parallel", "J_meV": 8.0}, {"pair": "Co1–Co1", "distance_Å": 8.94, "neighbours": 2, "spins": "parallel", "J_meV": 2.1}]}, "ground_state": {"method": "r²SCAN+U", "program": "dft", "energy_above_hull_meV_per_atom": 141, "magnetic_order": "ferrimagnetic", "kind_of_order_is_decided_in_this_method": false}, "notes_on_the_results": {"notes": ["They are fitted to E = −Σ J e·e over pairs of unit vectors, so a positive J favours parallel spins. There are 34 couplings, out to 9.1 Å, which take in those of longer bonds. Of the couplings, 22 are too small to tell from none, and taken as none. The fit misses the energies by 0.87 meV per spin, where those energies span 33 meV per spin. So large a misfit could hide weak couplings that matter, so the results are rough.", "All of one atom's couplings add up to: Co2 +2.62, Co1 +67.3, Co3 +23.4 meV. In such a sum each counts as positive where it favours this order. In the model, parallel spins lie 31 meV per spin above this order, with the structure held.", "Cooled in UppASD, the model ends in a spiral or canted state, 1.9 meV per spin below this order. That gain is 11.0% of the cooled state's energy. In that state the Co2–Co1 pairs at 4.50 Å that are opposed in this order have a mean cosine of −0.55, and the Co2–Co3 pairs at 5.91 Å that are parallel in this order have a mean cosine of −0.69.", "In a classical Monte Carlo (UppASD) the cooled state orders at 73 K, against 178 K in mean field. Since that state isn't the collinear order that was calculated, neither of its temperatures is given as a value. In a ferrimagnet the Curie–Weiss temperature describes only the susceptibility far above the transition, and says little about the transition itself.", "The remaining notes are on the crystal's structure and ground state.", "The crystal's relaxation began in space group R3 with 33 atoms in the primitive cell, and didn't keep that symmetry.", "The magnetic order is undecided, since the lowest states are too close to rank with confidence."]}, "run_times": {"this_property": ["r²SCAN+U single point, 63 runs (spin-polarised): from 33 s (33 atoms, 48 k-points) to 3.6 min (66 atoms, 24 k-points) on 16 vCPUs, summing to 2.2 h.", "UppASD, classical Heisenberg Monte Carlo temperature scan with the model's ground state (3 spins and 12 couplings per cell, supercells of some thousands of spins): 25 s on 16 vCPUs (Intel Xeon).", "Together these used 35 vCPU-hours."]}}